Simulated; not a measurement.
{"formula": "DyTaO4", "space_group": "C2/c", "property": "orbital make-up of the electronic states", "method": {"name": "r²SCAN, with Löwdin's projections of the states", "program": "our DFT code", "known_error": "In our tests on 61 crystals, our DFT code and VASP agreed within 0.05 eV on a centre and 1 point on a share nine times in ten, but another choice of orbitals often changes a share by 10 to 60% of itself, and typically moves a centre by 0.1 eV, or by 0.3 for an early metal's d and 0.7 for a metal's p."}, "notes": ["Our DFT code projects the states on free atoms' orbitals, made orthogonal by Löwdin's method, and our own script averages over energy, so counts and shares are approximate.", "A shell's centre is the mean energy of the middle 80% of its filled states, over all its element's atoms, and its marks are the means around their 10% and 90% points. Its count includes its share of the bonds, so a formally empty shell has one too.", "What a shell has below the lowest energy that is counted, as in the 2s bands of N, O and F, is left out, so its count can be short.", "Energies are from the valence-band top, and states are counted down to −12 eV. A shell may have gaps between its marks, so its centre is a mean and needn't be a level. Weight in a distant band can pull a mark far out, and the centre too.", "The shares of the highest filled and the lowest empty state are means over any states that are degenerate with them. Those within 0.3 eV can differ, since a flatter band nearby can outweigh that state.", "The rest of the states lies in shells that aren't named, such as most elements' outer s, or in no orbital, as between the atoms. Most metals' empty p shells aren't projected on, so their neighbours' counts and shares take in part of that weight.", "The d shell of Dy is wide enough to take in part of the neighbours' states, so its weight in the filled states can be too high.", "These states are calculated without spin–orbit coupling, which would split Ta 5d.", "The remaining notes are on the crystal's structure and ground state.", "Dy is calculated as trivalent, with its 4f electrons held in the core, so their moment and levels are left out. Its PAW file is pslibrary's, regenerated with an added f projector that was set by agreement with VASP.", "The gap in r²SCAN is usually too narrow, but the 4f levels that are left out, above all Pr's and Tb's, can really lie inside a wide gap, and make the real one narrower still.", "The ground state's values with spin–orbit coupling are our DFT code's without it, plus the changes that VASP finds in r²SCAN, since our DFT code can't add it with our PAW files that hold 4f electrons in the core."], "structure": {"cell": {"a": 6.985, "b": 10.946, "c": 5.058, "beta": 130.72}, "sites": [["Dy", "4e", 0, 0.1312, 0.25], ["Ta", "4e", 0, 0.6022, 0.25], ["O", "8f", 0.1576, 0.2899, 0.6603], ["O", "8f", 0.2432, 0.4686, 0.2117]], "relaxed_in": "r²SCAN", "starting_structure": "a calculated one from the Materials Project"}, "values": {"filled_shells": {"Dy 5d": {"electrons_per_atom": 1.1, "centre_eV": -2.91, "lower_mark_eV": -4.4, "upper_mark_eV": -1.0}, "Ta 5d": {"electrons_per_atom": 2.4, "centre_eV": -3.46, "lower_mark_eV": -4.5, "upper_mark_eV": -1.7}, "O 2p": {"electrons_per_atom": 4.9, "centre_eV": -2.16, "lower_mark_eV": -4.2, "upper_mark_eV": -0.5}}, "shares_within_0.3_eV_of_the_valence_band_top_percent": {"O 2p": 96, "Dy 5d": 1, "Ta 5d": 1, "the rest": 2}, "shares_within_0.3_eV_of_the_conduction_band_bottom_percent": {"Ta 5d": 69, "O 2p": 15, "Dy 5d": 12, "the rest": 4}, "shares_of_the_highest_filled_state_percent": {"O 2p": 98, "Dy 5d": 1, "the rest": 2}, "shares_of_the_lowest_empty_state_percent": {"Ta 5d": 71, "Dy 5d": 16, "O 2p": 11, "the rest": 2}}, "ground_state": {"method": "r²SCAN", "program": "our DFT code", "energy_above_hull_meV_per_atom": 0, "magnetic_order_without_4f_moments": "none"}, "run_times": {"this_property": ["Our DFT code, r²SCAN single point with density of states (12 atoms, 6×6×6 k-mesh, 12×12×12 k-mesh for the density of states): 30 s on 16 vCPUs (AMD EPYC)."]}}